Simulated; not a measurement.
{"formula": "C11H7NO2", "space_group": "P-1", "property": "effective masses", "method": {"name": "r²SCAN+rVV10 without spin–orbit coupling or phonons, as the bare bands' conductivity masses, averaged over each edge's carriers at 300 K", "program": "The DFT code and BoltzTraP2 26.3.1"}, "notes": ["A carrier's mass is the harmonic mean over directions.", "The distance to the next band is the least at one k-point, among the states within 0.1 eV of the edge.", "A density-of-states mass gives the effective density of states at 300 K, and can lie under the conductivity mass where a band isn't parabolic.", "Values are capped at 50 mₑ. A heavier mass is only rough, and the interpolation's noise can make it far too light.", "Coordinates of k are in the reciprocal axes of the conventional cell."], "caution": "The crystal's structure or ground state is in some doubt; see the notes after the results.", "values": {"electron_mass_mₑ": 9.4, "electron_masses_by_direction_mₑ": {"along [1−10]": 5.5, "at 7° from c": 9.1, "at 14° from [110]": 33}, "electron_density_of_states_mass_mₑ": 8.4, "effective_density_of_conduction_states_at_300_K_per_cm3": 6.1e+20, "conduction_bottom_at": "zone-boundary point k = (0, 0, 0.5)", "distance_to_the_next_conduction_band_eV": 0.06, "hole_mass_mₑ": 5.0, "hole_masses_by_direction_mₑ": {"at 8° from [10−1]": 3.1, "at 19° from [101]": 3.9, "at 2° from the normal to the ac plane": "over 50"}, "hole_density_of_states_mass_mₑ": 5.6, "effective_density_of_valence_states_at_300_K_per_cm3": 3.3e+20, "valence_top_at": "zone-boundary point k = (0.5, 0, 0.5)", "distance_to_the_next_valence_band_eV": 0.14}, "structure": {"cell": {"a": 6.988, "b": 7.905, "c": 8.416, "alpha": 79.38, "beta": 84.93, "gamma": 63.55}, "sites": [["C", "2i", 0.0488, 0.3019, 0.3466], ["C", "2i", 0.1322, 0.6242, 0.6046], ["C", "2i", 0.1313, 0.1995, 0.7806], ["C", "2i", 0.1663, 0.0219, 0.747], ["C", "2i", 0.1726, 0.2239, 0.9326], ["C", "2i", 0.2451, 0.8609, 0.8667], ["C", "2i", 0.2499, 0.0633, 0.0505], ["C", "2i", 0.2687, 0.2098, 0.2898], ["C", "2i", 0.2863, 0.883, 0.0178], ["C", "2i", 0.3632, 0.746, 0.1654], ["C", "2i", 0.3734, 0.865, 0.2902], ["H", "2i", 0.0706, 0.3232, 0.6862], ["H", "2i", 0.1342, 0.0088, 0.6275], ["H", "2i", 0.1452, 0.364, 0.9544], ["H", "2i", 0.2936, 0.5574, 0.5628], ["H", "2i", 0.2757, 0.7208, 0.8432], ["H", "2i", 0.311, 0.3121, 0.207], ["H", "2i", 0.3794, 0.1547, 0.3912], ["O", "2i", 0.4093, 0.5766, 0.1978], ["O", "2i", 0.4295, 0.8055, 0.4299], ["N", "2i", 0.3054, 0.049, 0.2102]], "relaxed_in": "r²SCAN+rVV10", "starting_structure": "a measured one from the Crystallography Open Database"}, "ground_state": {"method": "r²SCAN+rVV10", "program": "dft", "energy_above_hull_meV_per_atom": 343, "magnetic_order": "none"}, "notes_on_the_results": {"notes": ["Holes, whose edge lies at the zone-boundary point k = (0.5, 0, 0.5): 3.07 mₑ at 8° from [10−1], 3.91 at 19° from [101] and 71 at 2° from the normal to the ac plane, with a harmonic mean of 5.03. Their density-of-states mass, with all bands and valleys, is 5.58 mₑ. At the edge's own wavevector, the next band lies 0.29 eV lower. Among the states within 0.1 eV of the edge, that vertical distance falls to about 0.14 eV.", "The remaining notes are on the crystal's structure and ground state.", "In our tests on crystals of molecules, so narrow a gap in r²SCAN+rVV10 was typically 25 to 40% narrower than HSE06's, which may itself be too narrow."], "on_the_method": {"known_error": "We have no test on crystals of molecules or on bands as narrow as its electrons' and holes', whose masses depend strongly on the functional, and whose real carriers often hop as small polarons."}}, "run_times": {"this_property": ["r²SCAN+rVV10 single point with band energies, 5 runs (42 atoms, 36 k-points): from 8 s (bands at 71 k-points) to 33 s (bands at 320 k-points) on 16 vCPUs, summing to 1.7 min.", "BoltzTraP2, band interpolation and Boltzmann transport (42 atoms, 6 bands, 325 irreducible k-points): 3 s on 4 vCPUs (Intel Xeon).", "Together these used 28 vCPU-minutes."]}}